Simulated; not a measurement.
{"formula": "Hf3ZrO8", "space_group": "P-1", "property": "point defect", "of": {"defect": "N on O's site", "site": ["O", "2i", 0.0536, 0.4797, 0.6207]}, "method": {"name": "HSE06 supercell at one k-point, with the atoms held where r²SCAN left them after a search in PBEsol, and corrected for its size", "program": "VASP 6.6.1, with our DFT code for the band gap and the permittivities, and pydefect 0.10.1 for the correction", "known_error": "Only two deep acceptors' levels were checked, which were 0.06 and 0.13 eV deeper than measured."}, "notes": ["Only the nearest neighbours are listed, so longer bonds may be left out.", "The remaining notes are on the crystal's structure and ground state.", "The gap in r²SCAN is typically 20 to 30% too narrow, by our tests."], "caution": "Some of these results are doubtful; see the notes after them.", "structure": {"cell": {"a": 5.124, "b": 5.304, "c": 10.385, "alpha": 89.94, "beta": 89.92, "gamma": 80.54}, "sites": [["Hf", "2i", 0.2232, 0.2082, 0.4791], ["Hf", "2i", 0.2236, 0.2084, 0.9794], ["Hf", "2i", 0.2244, 0.7089, 0.7712], ["Zr", "2i", 0.224, 0.7088, 0.2711], ["O", "2i", 0.0497, 0.9791, 0.1281], ["O", "2i", 0.0504, 0.4769, 0.1206], ["O", "2i", 0.0526, 0.9777, 0.6284], ["O", "2i", 0.0536, 0.4797, 0.6207], ["O", "2i", 0.4289, 0.3458, 0.8335], ["O", "2i", 0.4303, 0.342, 0.3333], ["O", "2i", 0.4306, 0.844, 0.4175], ["O", "2i", 0.4314, 0.8451, 0.9164]], "relaxed_in": "r²SCAN", "starting_structure": "an ordered model of a disordered alloy, made by putting other elements into a structure from the Materials Project or the Crystallography Open Database and relaxing it with the learned potential PET-OMat"}, "values": {"host_band_gap_eV": 5.51, "stable_charges": [3, 1, -1], "further_charges_may_be_stable": true, "transition_levels": [{"charges": "+3/+1", "above_valence_band_eV": 1.37, "below_conduction_band_eV": 4.14}, {"charges": "+1/-1", "above_valence_band_eV": 1.52, "below_conduction_band_eV": 3.99}]}, "ground_state": {"method": "r²SCAN", "program": "our DFT code", "energy_above_hull_meV_per_atom": 0, "magnetic_order": "none"}, "notes_on_the_results": {"notes": ["Charges from +3 to −1 were calculated, in a supercell of 96 atoms whose images lie 10.6 Å apart. There, at one mean-value k-point, away from Γ, VASP relaxed 17 defect structures with PBEsol, and then, with r²SCAN, the best at each charge that the defect held. A relaxation stops, often at its first step in the second functional, once it is predicted to gain under 4 meV more in the first or 8 meV in the second, and that gain is counted. One that runs out of steps may have up to 50 meV left. The size correction (after Kumagai and Oba) uses a static permittivity of 15 to 21 by axis. Of three sites it is on the one that is lowest at a charge of −1, by 0.01 and 0.52 eV in PBEsol. Its other charges were started only there, and on another site its levels may differ. Of the eight sites that O has, only three were calculated.", "VASP then ran HSE06 on five of the defect's structures and on the perfect cell, with the atoms held. Those are the states that were stable in r²SCAN or might become so, and the hybrid hasn't tested any other charge. The valence-band top is the perfect cell's highest level, moved by r²SCAN's step from its k-point to the true top, and the gap of 5.5 eV is HSE06's by our DFT code. These values leave out spin–orbit coupling, which hardly changes the ground state's gap.", "As the Fermi level rises through the gap, the defect's charge goes from +3 to +1, then −1. (+3/+1) lies 1.37 eV above the valence-band top and 4.14 eV below the conduction-band bottom. It takes more than one electron at once (negative U), and there the charge +2 lies 0.12 eV higher. (+1/−1) lies 1.52 eV above the valence-band top and 3.99 eV below the conduction-band bottom. It takes more than one electron at once, but there the charge 0 lies 0.07 eV higher, so near that a negative U isn't shown.", "Counting from the valence-band top, the study from r²SCAN's energies, in the same gap, has (+3/0) at 1.27 eV; (0/−1) at 1.49 eV.", "At a charge of −1, it has 3 Hf at 2.11 to 2.18 Å, 1 Zr at 2.12 Å and 2 O at 2.59 to 2.63 Å, where O had 3 Hf at 2.14 to 2.25 Å, 1 Zr at 2.18 Å and 2 O at 2.56 Å. At a charge of +1, it has 2 O at 1.56 to 2.68 Å, 1 Zr at 2.14 Å and 2 Hf at 2.27 Å, where O had 3 Hf at 2.14 to 2.25 Å, 1 Zr at 2.18 Å and 2 O at 2.56 Å (of which 1 Hf is now 2.38 Å away), and lies 0.3 Å off the site, and one O atom has moved 0.7 Å towards the defect's site. At a charge of +3, it has 2 O at 1.45 to 1.51 Å and 1 Zr at 2.37 Å, where O had 3 Hf at 2.14 to 2.25 Å, 1 Zr at 2.18 Å and 2 O at 2.56 Å (of which 3 Hf are now 2.49 to 3.51 Å away and 1 O is now 3.33 Å away), and lies 1.5 Å off the site, and one Zr atom has moved 1.2 Å away from the defect's site.", "At a charge of +2, HSE06 leaves a force of 0.7 eV/Å, net of any in the perfect cell, on an atom of a localised state that misses being stable by 0.12 eV, so that state might gain up to some tenths of an eV by relaxing.", "HSE06 often makes so wide a gap too narrow, by a few tenths of an eV or, in the widest, by over 2 eV, so levels may lie further from one edge or both than is given, and one just inside the true gap may be missed."]}, "run_times": {"this_property": ["Our DFT code, r²SCAN single point (24 atoms, 40 k-points): 18 s on 4 vCPUs (AMD EPYC).", "Our DFT code, HSE06 single point with band energies (24 atoms, 18 k-points, bands at 2 k-points): 1.8 min on 16 vCPUs (AMD EPYC).", "Our DFT code, r²SCAN single point with band energies (24 atoms, 72 k-points, bands at 4 k-points): 12 s on 16 vCPUs (AMD EPYC).", "Our DFT code, r²SCAN DFPT Γ-point phonons, permittivity and Born charges with their ground state (24 atoms, 40 k-points, further k-points of its own for the field's response): 94 s on 16 vCPUs (AMD EPYC).", "pydefect, finite-size charge corrections, 22 runs: 2 to 3 s each on 4 vCPUs, summing to 55 s.", "Its runs, timed or not, include those on the perfect crystal, and the semilocal search for the defect's structures."]}}